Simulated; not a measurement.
{"formula": "Ra2LuNbO6", "space_group": "Fm-3m", "property": "refractive index and optical absorption", "method": {"name": "r²SCAN by independent particles, moved to HSE06's gap, without excitons, local fields, phonons or spin–orbit coupling", "program": "dft", "known_error": "In our tests on 54 crystals with direct gaps over 1.2 eV, it missed the refractive index measured below the gap by 3% on average, while Abbe numbers were about a quarter too high, and absorption near the edge was often only half the measured."}, "notes": ["r²SCAN puts lutetium's filled 4f level too high, so it may form the valence top here or mix into it, where a real crystal's doesn't.", "The onsets share the error of HSE06's gap. In our tests on 35 oxides of early transition metals to which it gave over 4 eV, HSE06's gap was always wider than the measured one, mostly an edge of absorption, by 1.0 eV on average.", "Coordinates of k are in the reciprocal axes of the conventional cell.", "The remaining notes are on the crystal's structure and ground state.", "Nearly all the compounds of Ra from which the hull is built are copies of like elements' compounds, so a missing competing phase is likelier than usual.", "In a wide-gap oxide of Ti, V, Nb, Ta, Mo or W, the gap in r²SCAN is typically 0 to 15% below the measured edge of absorption, by our tests.", "With spin–orbit coupling a gap in r²SCAN is usually too narrow, so it needn't be nearer the real one than the gap without."], "structure": {"cell": {"a": 8.471}, "sites": [["Ra", "8c", 0.25, 0.25, 0.25], ["Lu", "4a", 0, 0, 0], ["Nb", "4b", 0.5, 0.5, 0.5], ["O", "24e", 0.2627, 0, 0]], "relaxed_in": "r²SCAN", "starting_structure": "a guess, made by putting other elements into another crystal's structure, with its cell estimated from like compounds, by learned potentials and a fit to DFT's volumes"}, "values": {"refractive_index_at_long_wavelengths": 2.1, "electronic_permittivity": 4.39, "refractive_index_at_589_nm": 2.15, "abbe_number": 30, "onset_of_direct_absorption_at_1_per_μm_eV": 4.54, "onset_above_band_gap_eV": 0.02, "onset_of_direct_absorption_at_10_per_μm_eV": 4.71, "direct_absorption_at_589_nm_per_μm": 0, "efficiency_of_an_ideal_solar_cell_0.5_μm_thick_by_direct_absorption_percent": 0.0}, "ground_state": {"method": "r²SCAN", "program": "dft", "energy_above_hull_meV_per_atom": 0, "magnetic_order": "none"}, "notes_on_the_results": {"notes": ["Every transition is moved up by 1.01 eV, which makes the least direct gap 4.54 eV, as in HSE06. The band gap in HSE06 is 4.52 eV, and without phonons nothing is absorbed between the two.", "The transition across r²SCAN's least direct gap, at a point near k = (0.13, 0, 0), is weak: its Kane energy 2|p|²/m is 0.66 eV, as a mean over polarisations. That is summed over the 2 transitions within about 0.03 eV of the lowest. The first transition at that point whose mean Kane energy is 1 eV or more lies 0.92 eV higher.", "Up to 12 eV, the mean ε₂, smoothed by 0.1 eV, has peaks of 6.8 at 6.1 eV, 6.7 at 9.1 eV and 5.3 at 10.7 eV.", "Spin–orbit coupling, which is left out, narrows the band gap by 0.06 eV, but hardly changes the least direct one."]}, "run_times": {"this_property": ["HSE06 single point with band energies (10 atoms, 4×4×4 k-mesh, bands at 3 k-points): 13 s on 16 vCPUs (Intel Xeon).", "r²SCAN single point with independent-particle optics, 2 runs (10 atoms, 5×5×5 k-mesh): 21 s (1 k-point for the optics, 39 empty bands) and 2.1 min (53 empty bands, k·p interpolation between the k-points) on 4 vCPUs (Intel Xeon).", "Together these used 13 vCPU-minutes."]}}